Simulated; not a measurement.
{"formula": "Sr4CuSn8", "space_group": "Pmm2", "property": "orbital make-up of the electronic states", "method": {"name": "r²SCAN, with Löwdin's projections of the states", "program": "our DFT code", "known_error": "In our tests on 61 crystals, our DFT code and VASP agreed within 0.05 eV on a centre and 1 point on a share nine times in ten, but another choice of orbitals often changes a share by 10 to 60% of itself, and typically moves a centre by 0.1 eV, or by 0.3 for an early metal's d and 0.7 for a metal's p."}, "notes": ["Our DFT code projects the states on free atoms' orbitals, made orthogonal by Löwdin's method, and our own script averages over energy, so counts and shares are approximate.", "A shell's centre is the mean energy of the middle 80% of its filled states, over all its element's atoms, and its marks are the means around their 10% and 90% points. Its count includes its share of the bonds, so a formally empty shell has one too.", "Energies are from the Fermi level, and states are counted down to −12 eV, or −17 for Sn 5s and Sn 5p. A shell may have gaps between its marks, so its centre is a mean and needn't be a level. Weight in a distant band can pull a mark far out, and the centre too.", "Densities of states are of both spins, and are converged to about 5%, except beside narrow peaks and in dips. Those at the Fermi level are averaged over about 0.1 eV, so beside a steep edge they take in its tail.", "The rest of the states lies in shells that aren't named, such as most elements' outer s, or in no orbital, as between the atoms. Most metals' empty p shells aren't projected on, so their neighbours' counts and shares take in part of that weight.", "The empty d shell of Sr is projected on for the shares, and not for the counts.", "The d shell of Sr is wide enough to take in part of the neighbours' states, so its weight at the Fermi level can be too high.", "These states are calculated without spin–orbit coupling, which would split Sn 5p."], "structure": {"cell": {"a": 4.45, "b": 4.412, "c": 20.37}, "sites": [["Sr", "1a", 0, 0, 0], ["Sr", "1b", 0, 0.5, 0.5043], ["Sr", "1c", 0.5, 0, 0.2231], ["Sr", "1d", 0.5, 0.5, 0.7222], ["Cu", "1a", 0, 0, 0.7857], ["Sn", "1a", 0, 0, 0.3657], ["Sn", "1a", 0, 0, 0.6578], ["Sn", "1b", 0, 0.5, 0.1547], ["Sn", "1b", 0, 0.5, 0.8646], ["Sn", "1c", 0.5, 0, 0.573], ["Sn", "1c", 0.5, 0, 0.8615], ["Sn", "1d", 0.5, 0.5, 0.0687], ["Sn", "1d", 0.5, 0.5, 0.3624]], "relaxed_in": "r²SCAN", "starting_structure": "a calculated one from the Alexandria database"}, "values": {"filled_shells": {"Cu 3d": {"electrons_per_atom": 9.8, "centre_eV": -3.16, "lower_mark_eV": -3.7, "upper_mark_eV": -2.4}, "Sn 5s": {"electrons_per_atom": 1.6, "centre_eV": -6.97, "lower_mark_eV": -9.1, "upper_mark_eV": -3.0}, "Sn 5p": {"electrons_per_atom": 3.1, "centre_eV": -2.02, "lower_mark_eV": -6.0, "upper_mark_eV": -0.4}}, "states_at_the_fermi_level_per_eV_per_atom": 0.52, "mean_states_per_eV_per_atom_in_ranges_from_the_fermi_level": {"−1.5 to 0 eV": 0.66, "−0.3 to 0 eV": 0.59, "0 to 0.3 eV": 0.45, "0 to 1.5 eV": 0.35}, "shares_at_the_fermi_level_percent": {"Sn 5p": 66, "Sr 4d": 25, "Sn 5s": 4, "Cu 3d": 1, "the rest": 4}, "states_at_the_fermi_level_per_eV_per_atom_of_its_element": {"Sr 4d": 0.42, "Cu 3d": 0.099, "Sn 5s": 0.035, "Sn 5p": 0.55}}, "ground_state": {"method": "r²SCAN", "program": "our DFT code", "energy_above_hull_meV_per_atom": 116, "magnetic_order": "none"}, "notes_on_the_results": {"notes": ["Within 1.5 eV of the Fermi level the density of states, per eV and atom and averaged over about 0.1 eV, is highest (0.74) at −1.10 eV. Within 1.5 eV of the Fermi level it is lowest (0.21) at +1.15 eV."]}, "run_times": {"this_property": ["Our DFT code, r²SCAN single point with density of states, 2 runs (13 atoms, 192 k-points, 900-point k-mesh for the density of states): 4.6 to 4.7 min each on 16 vCPUs (Intel Xeon).", "Of these, the runs added for the analysis of the shells (methods run: r²SCAN) used 73 vCPU-minutes.", "Of these, the runs added for the analysis of the Fermi level (methods run: r²SCAN) used 76 vCPU-minutes.", "A calculation may also rest on runs that weren't added for it."]}}